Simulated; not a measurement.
{"formula": "NbSn2", "space_group": "Fddd", "property": "surface energy and work function", "of": {"face": "(0 0 1)", "terminations": ["Sn, with Nb at 0.77 Å beneath it as cut", "2 Sn, with Sn at 1.59 Å beneath it as cut"]}, "method": {"name": "r²SCAN on a slab", "program": "dft", "known_error": "In our r²SCAN tests, work functions were 0.2 eV too low on average and up to 0.7 (37 faces of 16 crystals), and five elements' mean surface energies within 21% of measurement; compounds' are untested."}, "notes": ["The surface stress is rough: in our test on one face of a metal, it went from 0.8 to 1.9 N/m with the mesh and the thickness.", "The cut breaks 32.0 Sn–Sn (3.18 to 3.66 Å) and 14.2 Nb–Sn (2.87 to 2.96 Å) bonds per nm², for the two new faces together.", "The slab's two sides differ, so its energy and stress are their means, and any pair of numbers is in the order of the terminations.", "The slab is bare and stoichiometric. A learned potential (PET-OMat) chose its cut and starting positions, from which r²SCAN relaxed it, with its middle held. A reconstruction may have been missed, and no other thickness was tried.", "The values leave out spin–orbit coupling."], "caution": "The crystal's structure or ground state is in some doubt; see the notes after the results.", "structure": {"origin_choice": 2, "cell": {"a": 5.701, "b": 9.873, "c": 19.209}, "sites": [["Nb", "16g", 0.125, 0.125, 0.2523], ["Sn", "16f", 0.125, 0.2932, 0.125], ["Sn", "16g", 0.125, 0.125, 0.5422]], "relaxed_in": "r²SCAN", "starting_structure": "a measured one from the Crystallography Open Database", "slab": {"atoms": 24, "thickness_A": 19.2, "surface_cell": {"a": 5.7, "b": 5.7, "gamma": 60.0}}}, "values": {"mean_surface_energy_J_per_m2": 1.11, "work_function_eV": [4.34, 4.79], "mean_tensile_surface_stress_averaged_over_directions_N_per_m": 1.2, "outer_atoms_move_out_from_slab_middle_A": [{"Sn": -0.04}, {"Sn": 0.1}]}, "ground_state": {"method": "r²SCAN", "program": "dft", "energy_above_hull_meV_per_atom": 0, "magnetic_order": "none"}, "notes_on_the_results": {"notes": ["Another cut of this face gives 1.06 J/m².", "The remaining notes are on the crystal's structure and ground state.", "Only estimates put some other structures of this formula higher, so one may still be lower. They rest on stored DFT results in the DFT code's r²SCAN+rVV10, shifted by a fit to the scale of the DFT code's r²SCAN. Only the shift depends on structures that a learned potential relaxed."]}, "run_times": {"this_property": ["The learned potential PET-OMat, first guess at the structure, which DFT may not use (12 atoms): 10 s on 4 vCPUs (AMD EPYC).", "The learned potential PET-OMat, screening and relaxations of candidate slabs, 3 runs (at most 112 atoms): from 39 s (1 face) to 5.7 min (14 faces) on 16 vCPUs, summing to 7.3 min.", "r²SCAN relaxation in a fixed cell, 5 runs (cell with vacuum): from 2.1 min (24 atoms, 49 k-points, 5 steps) to 13 min (36 atoms, 28 k-points, 7 steps) on 16 vCPUs (AMD EPYC), summing to 32 min.", "r²SCAN single point, 8 runs: from 21 s (12 atoms, 700 k-points) to 4.2 min (36 atoms, 60 k-points, cell with vacuum) on 16 vCPUs, summing to 14 min.", "Together these used 14 vCPU-hours.", "These runs were for 5 cuts of its faces together."]}}